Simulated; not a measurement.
{"formula": "Rb2TlGaF6", "space_group": "Fm-3m", "property": "refractive index and optical absorption", "method": {"name": "r²SCAN by independent particles, moved to HSE06's gap, without excitons, local fields, phonons or spin–orbit coupling", "program": "dft", "known_error": "In our tests on 54 crystals with direct gaps over 1.2 eV, it missed the refractive index measured below the gap by 3% on average, while Abbe numbers were about a quarter too high, and absorption near the edge was often only half the measured."}, "notes": ["The onsets share the error of HSE06's gap. In our tests on ten halides of Tl or Pb, HSE06 without spin–orbit coupling missed the measured gap by 0.3 eV on average, either way.", "In our tests on five halides of Tl or Pb, HSE06's gap with the coupling was 0.4 to 1.0 eV narrower than the measured one.", "The remaining notes are on the crystal's structure and ground state.", "Without spin–orbit coupling, the gap in r²SCAN of a halide of Tl or Pb is typically about 10% too narrow.", "With spin–orbit coupling a gap in r²SCAN is usually too narrow, so it needn't be nearer the real one than the gap without."], "caution": "Some of these results are doubtful; see the notes after them.", "values": {"refractive_index_at_long_wavelengths": 1.57, "electronic_permittivity": 2.46, "refractive_index_at_589_nm": 1.59, "abbe_number": 42, "onset_of_direct_absorption_at_1_per_μm_eV": 6.15, "onset_above_band_gap_eV": 0.46, "onset_of_direct_absorption_at_10_per_μm_eV": 6.16, "direct_absorption_at_589_nm_per_μm": 0, "efficiency_of_an_ideal_solar_cell_0.5_μm_thick_by_direct_absorption_percent": 0.0}, "structure": {"cell": {"a": 9.012}, "sites": [["Rb", "8c", 0.25, 0.25, 0.25], ["Tl", "4a", 0, 0, 0], ["Ga", "4b", 0.5, 0.5, 0.5], ["F", "24e", 0.2897, 0, 0]], "relaxed_in": "r²SCAN", "starting_structure": "a calculated one from the Materials Project"}, "ground_state": {"method": "r²SCAN", "program": "dft", "energy_above_hull_meV_per_atom": 17, "magnetic_order": "none"}, "notes_on_the_results": {"notes": ["Every transition is moved up by 0.68 eV, which makes the least direct gap 6.15 eV, as in HSE06. The band gap in HSE06 is 5.69 eV, and without phonons nothing is absorbed between the two.", "The transition across r²SCAN's least direct gap, at L, is allowed: its Kane energy 2|p|²/m is 3.19 eV, as a mean over polarisations.", "Up to 13 eV, the mean ε₂, smoothed by 0.1 eV, has 5 peaks, of which the lowest in energy and the most prominent are 4.2 at 6.4 eV, 2.4 at 7.3 eV, 1.9 at 8.5 eV and 1.9 at 9.4 eV.", "Spin–orbit coupling, which is left out, narrows the least direct gap by 0.21 eV, and may move the onsets by as much.", "The remaining notes are on the crystal's structure and ground state.", "Another structure of this formula, one built by analogy with a form of Rb₂KGaF₆, in space group I4/m, lies 17 meV per atom below the crystal."]}, "run_times": {"this_property": ["HSE06 single point with band energies, 2 runs (10 atoms, 3×3×3 k-mesh): 6 s (bands at 1 k-point) and 8 s (bands at 4 k-points) on 16 vCPUs (AMD EPYC).", "r²SCAN single point with independent-particle optics (10 atoms, 5×5×5 k-mesh, 80 bands, k·p interpolation between the k-points): 12 s on 4 vCPUs (Intel Xeon).", "r²SCAN single point with independent-particle optics (10 atoms, 5×5×5 k-mesh, 1 k-point for the optics, 23 empty bands): 5 s on 4 vCPUs (Intel Xeon).", "Together these used 4.9 vCPU-minutes."]}}